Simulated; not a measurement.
{"material": "amorphous SiO₂/largely crystalline HfO₂ with an oxide layer of 50% Sc and 50% Sr", "family": "dipole layers between amorphous silica and largely crystalline hafnia", "design": {"dopant": "Sr", "codopant": "Sc", "share": 50}, "added_cations_1e14_per_cm2": {"Sc": 3.63, "Sr": 3.63}, "method": "Learned potentials made this structure. NEP89 quenched the two films, and PET-MAD relaxed them, and then, with every mass set to 25 u, melted the middle of the stack at 5000 K, held it at 3200 K for 4.5 ps, cooled it to 1400 K in 9 ps and then to 100 K, and relaxed it. r²SCAN at 500 eV (PAW, Γ point, dipole correction) then relaxed it for up to 12 steps, towards 0.12 eV/Å. Atoms tagged 0 stayed where the potentials put them, and those tagged 2 moved as one body. The undoped stacks' and crystalline oxides' values were calculated beforehand in the DFT code, with the same PAW files. A threshold shift is the vacuum step of a blank, which is the same stack with a layer of HfO₂, less this stack's.", "check_against_measurements": "This method missed its check: for six elements, differences between mean shifts were 0.32 V off, where 0.25 was allowed and predicting no change gives 0.44. That supports a large change's direction, and not its size. The other quantities are unchecked. Measured with Sc alone, in other stacks: −0.05 V for a whole film of its oxide, with fixed charge taken out (Adachi et al., ECS Transactions 11(4), 157, 2007). Measured with Sr alone, in other stacks: the most negative of five caps of unknown dose (Kirsch et al., Applied Physics Letters, 2008), whose shifts were 0.25 to 0.6 V in size (Sivasubramani et al., VLSI Symposium 2007).", "limits": "There is no silicon channel, gate metal or fixed charge, and the layer was put at the interface by hand. The potentials have no explicit long-range electrostatics. PET-MAD's energies favour large dipoles more than r²SCAN's do, so it probably exaggerates differences between layers. The slab's free faces can set its gap. The melt's height is fixed by an assumed volume for each oxide, which the added thickness mostly repeats.", "note": "This is one small glass. Its step scatters from glass to glass by 0.6 to 1.2 V, depending on the layer, so only the mean of many is a prediction. A state's shares are as the DFT code divides it among the atoms, and another division would give other shares.", "zero_of_the_shifts": "The blank only adds HfO₂ to HfO₂, which should shift nothing, yet its vacuum step lies 0.26 ± 0.05 V from that of the stack with no layer, for an unknown cause. So the zero of these shifts is unsure by about that much, and those from the blank were mostly more negative than the measured ones.", "threshold_shift_of_all_cells_V": {"mean": -0.715, "standard_error": 0.079, "cells": 128, "mean_from_the_stack_with_no_layer": -0.45}, "r2SCAN": {"vacuum_step_hafnia_less_silica_eV": -2.702, "slab_gap_eV": 1.932, "highest_filled_state_shares": {"O": 0.94, "Si": 0.05, "Hf": 0.0, "Sc": 0.0, "Sr": 0.0}, "lowest_empty_state_shares": {"O": 0.39, "Si": 0.0, "Hf": 0.38, "Sc": 0.23, "Sr": 0.0}, "threshold_shift_V": 1.557, "largest_force_left_eV_per_angstrom": 0.1, "dopants": {"Sc": {"effective_coordination_number": 4.7, "oxygen_bond_angstrom": 2.062, "share_of_its_oxygens_on_Si": 0.42, "share_of_its_oxygens_on_Hf": 0.63}, "Sr": {"effective_coordination_number": 5.26, "oxygen_bond_angstrom": 2.567, "share_of_its_oxygens_on_Si": 0.64, "share_of_its_oxygens_on_Hf": 0.5}}, "Si_O_Si_bridges": 40, "oxygens_on_one_Si": 16, "O_O_bonds": 0}, "structure_from_the_learned_potentials": {"cell_angstrom": [10.5, 10.5, 29.0], "elements": "O O O O O O O O O Si O O Si Si O Si Si Si O O O O O O O Si O O O O O Si O O O O O O O O O O Si Si Si O Si O O O Si O O O Si Si O O Si Si Si O Si O Si Si O O Si O Si Si O Hf O O Hf Hf Hf O O Hf Hf O O O O Hf O O O O Hf Hf Hf Hf Hf O O O O Hf Hf O O O Hf O Hf O O O Hf Hf O O Hf O O Hf O Hf O O O Hf Hf O O O O O O Hf O O O O O O O O O O Sc O O Sr O O O Sc O Sr O Sr O Sc O Sr O Sc", "tags": "011011101101010001010010001001110010000111001101111111010001000001001111211122121221111211221111112221122222122211212222221212211111221222121111111111111111111111", "positions_angstrom": [[2.528, 2.356, 7.887], [2.892, 7.962, 10.9], [9.28, 10.148, 10.884], [9.384, 2.866, 5.614], [9.758, 3.218, 11.797], [7.524, 3.927, 12.793], [8.741, 5.779, 17.666], [5.701, 1.542, 8.272], [1.969, 3.017, 12.48], [4.322, 7.156, 10.949], [9.777, 0.232, 5.884], [4.439, 6.101, 9.756], [1.121, 2.605, 8.661], [9.483, 2.983, 16.174], [4.651, 5.591, 5.344], [5.046, 5.304, 8.498], [5.757, 1.38, 6.659], [10.128, 9.349, 9.778], [10.267, 6.33, 7.7], [4.852, 2.446, 10.94], [6.161, 8.542, 8.002], [0.676, 4.146, 8.504], [4.326, 6.429, 12.408], [8.3, 8.687, 6.332], [2.06, 7.514, 8.485], [2.782, 2.344, 6.268], [0.268, 0.934, 12.485], [6.246, 7.569, 5.559], [6.214, 5.723, 7.467], [10.145, 7.783, 10.185], [1.257, 9.714, 9.75], [9.26, 6.632, 10.946], [2.756, 3.814, 5.58], [6.211, 10.37, 6.185], [7.451, 2.537, 10.367], [10.495, 1.789, 7.819], [9.468, 9.701, 8.338], [2.093, 6.323, 6.175], [4.251, 1.66, 6.046], [3.814, 9.461, 9.0], [1.141, 2.101, 10.203], [5.908, 0.1, 10.136], [6.706, 8.83, 6.505], [8.045, 3.649, 6.2], [2.481, 8.662, 9.486], [5.585, 3.081, 17.798], [3.29, 5.213, 6.163], [4.601, 5.703, 14.818], [8.863, 9.594, 13.502], [5.466, 8.21, 10.619], [0.699, 2.388, 11.798], [5.719, 3.969, 9.11], [3.609, 0.018, 13.404], [7.815, 7.225, 11.303], [1.117, 7.121, 7.214], [8.123, 2.796, 11.808], [1.428, 1.684, 5.619], [7.371, 4.934, 5.372], [9.78, 4.975, 8.466], [9.296, 0.209, 12.406], [6.162, 5.963, 5.861], [6.855, 2.518, 6.224], [9.676, 9.382, 6.768], [8.59, 4.231, 7.64], [10.389, 1.69, 6.188], [5.494, 9.287, 9.372], [3.717, 4.89, 7.693], [0.492, 8.458, 6.522], [3.23, 9.682, 14.658], [9.247, 5.356, 9.936], [5.906, 2.441, 9.702], [4.723, 7.046, 13.912], [3.603, 9.045, 23.656], [3.993, 1.6, 16.942], [10.388, 4.887, 20.053], [8.279, 6.485, 14.757], [1.854, 2.644, 23.226], [1.855, 7.893, 23.223], [8.932, 9.843, 19.331], [7.106, 6.604, 23.592], [1.145, 9.71, 18.266], [3.603, 5.229, 22.125], [5.354, 7.892, 23.224], [5.938, 5.638, 17.595], [9.559, 3.222, 17.818], [3.557, 8.03, 14.567], [3.802, 1.939, 19.079], [0.108, 10.479, 22.125], [2.019, 1.261, 17.192], [10.448, 0.69, 19.977], [0.102, 3.794, 23.649], [5.353, 9.359, 21.836], [1.939, 8.371, 19.455], [1.942, 1.049, 19.263], [5.462, 6.296, 19.474], [7.442, 4.095, 17.889], [8.298, 7.438, 16.547], [7.238, 5.492, 19.95], [0.105, 6.605, 23.592], [3.605, 1.354, 23.598], [1.855, 4.108, 21.834], [5.064, 8.994, 17.536], [0.342, 10.355, 16.495], [8.856, 9.363, 21.832], [1.856, 1.382, 21.644], [8.857, 6.634, 21.638], [8.854, 2.642, 23.218], [0.105, 9.046, 23.65], [5.851, 1.672, 19.452], [7.101, 3.793, 23.645], [5.351, 1.38, 21.638], [7.105, 1.353, 23.589], [9.432, 6.645, 19.485], [1.893, 4.801, 19.043], [5.354, 6.631, 21.64], [7.167, 0.119, 20.01], [5.352, 2.643, 23.219], [8.854, 4.111, 21.831], [8.86, 1.383, 21.636], [0.104, 5.228, 22.124], [1.857, 6.63, 21.64], [7.104, 10.477, 22.123], [3.287, 7.966, 17.899], [3.604, 3.796, 23.651], [4.116, 10.228, 15.986], [7.103, 5.228, 22.123], [3.604, 10.478, 22.129], [10.41, 8.372, 20.078], [5.581, 0.441, 17.849], [3.625, 5.396, 19.944], [1.229, 2.937, 19.352], [7.806, 3.074, 16.116], [1.857, 9.357, 21.832], [8.856, 7.895, 23.22], [4.232, 2.867, 15.482], [3.604, 6.603, 23.595], [0.104, 1.354, 23.595], [5.352, 4.11, 21.829], [3.183, 10.015, 19.95], [7.105, 9.044, 23.649], [0.991, 6.619, 18.607], [8.146, 1.36, 12.65], [9.976, 8.435, 16.25], [2.702, 4.822, 17.254], [7.925, 7.784, 13.156], [5.631, 8.169, 19.218], [10.097, 4.124, 15.224], [7.53, 0.511, 15.418], [7.556, 2.809, 19.463], [9.815, 6.266, 12.448], [8.294, 8.073, 18.623], [9.685, 2.761, 19.815], [8.997, 0.07, 17.554], [4.199, 3.694, 12.93], [6.058, 7.88, 13.735], [3.518, 0.584, 11.145], [1.696, 9.593, 15.217], [4.52, 4.599, 16.469], [6.654, 8.612, 16.409], [1.689, 7.039, 16.138], [9.939, 1.495, 15.658], [9.067, 4.893, 13.695]]}, "structure_after_r2SCAN": {"cell_angstrom": [10.5, 10.5, 29.0], "elements": "O O O O O O O O O Si O O Si Si O Si Si Si O O O O O O O Si O O O O O Si O O O O O O O O O O Si Si Si O Si O O O Si O O O Si Si O O Si Si Si O Si O Si Si O O Si O Si Si O Hf O O Hf Hf Hf O O Hf Hf O O O O Hf O O O O Hf Hf Hf Hf Hf O O O O Hf Hf O O O Hf O Hf O O O Hf Hf O O Hf O O Hf O Hf O O O Hf Hf O O O O O O Hf O O O O O O O O O O Sc O O Sr O O O Sc O Sr O Sr O Sc O Sr O Sc", "tags": "011011101101010001010010001001110010000111001101111111010001000001001111211122121221111211221111112221122222122211212222221212211111221222121111111111111111111111", "positions_angstrom": [[2.528, 2.356, 7.887], [2.905, 7.965, 10.89], [9.395, 10.155, 10.877], [9.384, 2.866, 5.614], [9.85, 3.259, 11.772], [7.61, 3.952, 12.704], [9.115, 5.74, 17.403], [5.701, 1.542, 8.272], [2.066, 3.091, 12.44], [4.33, 7.157, 10.897], [9.777, 0.232, 5.884], [4.388, 6.077, 9.736], [1.121, 2.605, 8.661], [9.862, 3.01, 15.917], [4.651, 5.591, 5.344], [5.046, 5.304, 8.498], [5.757, 1.38, 6.659], [10.204, 9.369, 9.737], [10.267, 6.33, 7.7], [4.975, 2.444, 10.913], [6.161, 8.542, 8.002], [0.676, 4.146, 8.504], [4.414, 6.391, 12.326], [8.3, 8.687, 6.332], [2.06, 7.514, 8.485], [2.782, 2.344, 6.268], [0.391, 0.985, 12.468], [6.246, 7.569, 5.559], [6.214, 5.723, 7.467], [10.271, 7.798, 10.116], [1.321, 9.759, 9.685], [9.337, 6.686, 10.853], [2.756, 3.814, 5.58], [6.211, 10.37, 6.185], [7.556, 2.538, 10.292], [10.495, 1.789, 7.819], [9.468, 9.701, 8.338], [2.093, 6.323, 6.175], [4.251, 1.66, 6.046], [3.862, 9.444, 8.998], [1.195, 2.108, 10.195], [5.99, 0.065, 10.134], [6.706, 8.83, 6.505], [8.045, 3.649, 6.2], [2.515, 8.663, 9.466], [5.973, 3.033, 17.53], [3.29, 5.213, 6.163], [4.858, 5.688, 14.677], [9.045, 9.647, 13.5], [5.51, 8.157, 10.579], [0.803, 2.436, 11.782], [5.766, 3.992, 9.108], [3.839, -0.025, 13.164], [7.932, 7.364, 11.191], [1.117, 7.121, 7.214], [8.212, 2.812, 11.736], [1.428, 1.684, 5.619], [7.371, 4.934, 5.372], [9.78, 4.975, 8.466], [9.438, 0.247, 12.374], [6.162, 5.963, 5.861], [6.855, 2.518, 6.224], [9.676, 9.382, 6.768], [8.59, 4.231, 7.64], [10.389, 1.69, 6.188], [5.545, 9.272, 9.375], [3.717, 4.89, 7.693], [0.492, 8.458, 6.522], [3.463, 9.639, 14.413], [9.25, 5.364, 9.928], [5.993, 2.461, 9.656], [4.931, 7.018, 13.763], [4.003, 8.975, 23.359], [4.316, 1.556, 16.664], [10.769, 4.814, 19.778], [8.46, 6.458, 14.612], [2.254, 2.574, 22.929], [2.255, 7.824, 22.927], [9.301, 9.765, 19.042], [7.506, 6.534, 23.296], [1.5, 9.662, 17.956], [4.003, 5.16, 21.829], [5.754, 7.823, 22.928], [6.318, 5.601, 17.339], [9.926, 3.193, 17.566], [3.769, 7.993, 14.404], [4.175, 1.88, 18.802], [0.508, 10.41, 21.828], [2.339, 1.233, 16.919], [10.834, 0.615, 19.691], [0.502, 3.725, 23.353], [5.753, 9.29, 21.54], [2.306, 8.301, 19.103], [2.312, 0.985, 18.967], [5.845, 6.266, 19.193], [7.811, 4.069, 17.647], [8.602, 7.428, 16.35], [7.617, 5.419, 19.669], [0.505, 6.536, 23.295], [4.006, 1.285, 23.302], [2.255, 4.039, 21.537], [5.358, 8.955, 17.239], [0.642, 10.326, 16.215], [9.257, 9.294, 21.536], [2.257, 1.312, 21.347], [9.258, 6.565, 21.341], [9.254, 2.572, 22.922], [0.505, 8.977, 23.353], [6.233, 1.608, 19.145], [7.502, 3.723, 23.348], [5.751, 1.311, 21.341], [7.506, 1.284, 23.292], [9.827, 6.572, 19.192], [2.272, 4.728, 18.79], [5.754, 6.562, 21.344], [7.55, 0.06, 19.721], [5.753, 2.573, 22.922], [9.254, 4.042, 21.534], [9.26, 1.314, 21.34], [0.504, 5.159, 21.827], [2.257, 6.561, 21.344], [7.505, 10.407, 21.826], [3.607, 7.866, 17.574], [4.004, 3.726, 23.355], [4.36, 10.185, 15.736], [7.504, 5.159, 21.827], [4.004, 10.408, 21.833], [10.794, 8.3, 19.767], [5.939, 0.402, 17.526], [4.027, 5.329, 19.659], [1.601, 2.863, 19.09], [8.19, 3.142, 15.828], [2.257, 9.288, 21.535], [9.256, 7.826, 22.924], [4.609, 2.815, 15.228], [4.004, 6.534, 23.299], [0.505, 1.284, 23.299], [5.752, 4.04, 21.533], [3.561, 9.932, 19.631], [7.505, 8.975, 23.352], [1.357, 6.525, 18.314], [8.267, 1.386, 12.596], [10.312, 8.348, 16.058], [3.057, 4.684, 17.018], [8.116, 7.822, 13.052], [5.918, 8.137, 18.928], [10.467, 4.183, 15.001], [7.763, 0.596, 15.251], [7.932, 2.742, 19.195], [9.885, 6.321, 12.353], [8.588, 7.996, 18.443], [10.064, 2.691, 19.538], [9.293, 0.002, 17.274], [4.346, 3.724, 12.786], [6.241, 7.867, 13.576], [3.577, 0.643, 10.964], [1.921, 9.563, 14.917], [4.891, 4.531, 16.251], [6.964, 8.595, 16.177], [1.923, 6.89, 15.825], [10.277, 1.514, 15.429], [9.221, 4.872, 13.555]]}, "run_times": ["melt and quench of 2 cells with the learned potential PET-MAD, 64 runs (162 atoms): 1,805 to 4,701 s each on 4 vCPUs (AMD EPYC, Intel Xeon).", "r²SCAN relaxation, 128 runs (162 atoms): 118 to 1,779 s each on 16 vCPUs (AMD EPYC, Intel Xeon).", "HSE06 single point, 4 runs (162 atoms): 430 to 992 s each on 16 vCPUs (AMD EPYC, Intel Xeon)."]}